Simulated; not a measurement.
{"step": "cyclo[C(CC)CHCHCCHCH]* → cyclo[C(CC)CCHCCHCH]* + H*", "face": "Ru(10-11)", "about": "Part of a network of reactions for the thermal atomic layer deposition of Ru on itself. The slab was cut from the crystal at rev-vdW-DF2's lattice (a = 2.711, c = 4.276 Å), and is 6.5 Å thick, with its lowest 50% of atoms held. In rev-vdW-DF2 its surface energy is 10% above that of the lowest face that was tried, (0001). In rev-vdW-DF2's tests of this slab with Cl, CO and an adatom, a finer k-mesh than the energies' moved an energy of adsorption by up to 0.02 eV (1.0%), a wider cell (where the site was the same) by 0.008 eV (0.4%), and more held layers by 0.09 eV (4.8%), where the percentages are of those energies' mean size.", "method": "Plane-wave PAW DFT in our DFT code. rev-vdW-DF2 made the structures and vibrations, from starts that learned potentials proposed, and r²SCAN+rVV10, optB88-vdW and RPBE are single points on those structures. optB88-vdW is close kin to rev-vdW-DF2, so their agreement shows little, and RPBE has no dispersion, so it binds large fragments too weakly. A star marks what is adsorbed. Each fragment is alone in its cell on a clean face, where a film that grows is crowded and rough. Energies are electronic, with no zero-point energy unless they say so. The slab is Ru56, with its lowest 28 atoms held, in a cell of 0.93 nm² by 22.5 Å, with a dipole correction. Its k-mesh is 2×2 shifted for structures and 3×3 for energies, which are extrapolated from a Gaussian smearing of 0.2 eV. Each energy had a search for lower electronic states. rev-vdW-DF2's also tested for a magnet, and the other methods have spin only where it found one. Wavenumbers are with the slab held still, so by the reduced mass the stretch of a bond to one of its atoms is too low, by up to about half where that atom is much the lighter. Reactants and products are each at their lowest found, and apart, from runs that aren't among those timed here. Atoms count as bonded within 1.22 times the sum of their covalent radii plus 0.1 Å, and hollows of different stacking aren't told apart.", "search": "The learned potential PET-MAD began 18 scans and 40 guesses with the bonds half made, and refined the lowest, which it also tried at 24 other places. Another learned potential climbed from 32 copies of the lowest tops. DFT tried 2 of the lowest paths, and a lower one may exist. Moves between sites and conformers are taken to be faster than the step. One calculator jumped between all these structures, which is the likely cause of any warning on its trajectory's energy.", "known_errors": ["Against 15 barriers of small molecules on Ru, Rh, Ir and NiAl, derived from measurements (three are those of functionals that match molecular beams, one of them RPBE), the mean absolute error was 0.41 eV (46% of the mean size) in rev-vdW-DF2, 0.50 (55%) in r²SCAN+rVV10, 0.35 (39%) in optB88-vdW and 0.16 (18%) in RPBE. On average rev-vdW-DF2 put the 7 from the gas 0.56 eV (77%) too low, the 5 splittings on the surface 0.29 eV (31%) too low and the 3 recombinations 0.28 eV (22%) too high. In rev-vdW-DF2, 29 differences between them of over 0.2 eV (0.87 on average) were 58% off, and 86% had the right sign. So rev-vdW-DF2 missed our pass mark (0.2 eV and 25%, with differences under 50% off and 85% right in sign). RPBE met it. Trends between faces are barely tested. No measured case had a halogen, a precursor or a large ligand, or was on Mo or a silicide.", "A random 162 steps were searched again on PET-MAD alone, about three times as hard and from another seed. In rev-vdW-DF2 its top was over 0.1 eV lower (about 14% of a typical barrier) in 24, and that much higher in 11. Only 10 of the lower ones were converged saddles that lead to the products, and those were at most 0.5 eV lower.", "As a test of the program alone, VASP made r²SCAN+rVV10 single points on the same structures for 1099 steps of smaller fragments without spin. Its barriers differed from our DFT code's by a mean 0.004 eV (0.6% of their mean size), and by at most 0.03."], "outcome": "The top is a saddle that was converged on DFT's forces, with a negative curvature along its mode. DFT relaxations from its two sides gave the structures before and after it. Those could stop at 0.05 eV/Å, so either may be a shelf and no true minimum.", "top_above_the_reactants_eV": {"rev-vdW-DF2": 0.78, "r²SCAN+rVV10": 0.82, "optB88-vdW": 0.83, "RPBE": 0.84, "range": "0.06 eV, 7% of their mean size (0.05 eV without RPBE)"}, "reaction_energy_eV": {"rev-vdW-DF2": 0.1, "r²SCAN+rVV10": 0.06, "optB88-vdW": 0.17, "RPBE": 0.16, "range": "0.11 eV, 90% of their mean size (0.11 eV without RPBE)", "signs": "agree"}, "rates": {"about": "By transition-state theory, at kT/h over the highest in free energy of the top and the two sides, with no tunnelling, diffusion or count of equivalent paths. Where two fragments meet, a constant is per site, and is to be multiplied by both coverages. The adsorbate's atoms vibrate harmonically on a rigid slab, with imaginary modes and those under 50 cm⁻¹ raised to that, which understates the entropy of what is loosely bound.", "°C": [200, 300, 400], "forward": {"rev-vdW-DF2_zero_point_change_to_the_top_eV": -0.17, "rev-vdW-DF2_prefactor_over_the_top_at_300_°C_per_s": "9.8e+12", "log10_rate_constant_per_s": {"rev-vdW-DF2": [6.4, 7.6, 8.5], "r²SCAN+rVV10": [5.9, 7.2, 8.2], "optB88-vdW": [5.8, 7.1, 8.1], "RPBE": [5.7, 7.0, 8.0], "range": [0.7, 0.6, 0.5], "range_without_RPBE": [0.6, 0.5, 0.4]}}, "backward": {"rev-vdW-DF2_zero_point_change_to_the_top_eV": -0.03, "rev-vdW-DF2_prefactor_over_the_top_at_300_°C_per_s": "1.4e+13", "log10_rate_constant_per_s": {"rev-vdW-DF2": [6.2, 7.5, 8.4], "r²SCAN+rVV10": [5.3, 6.8, 7.8], "optB88-vdW": [6.3, 7.6, 8.5], "RPBE": [6.2, 7.4, 8.3], "range": [1.0, 0.8, 0.7], "range_without_RPBE": [1.0, 0.8, 0.7]}}}, "in_rev-vdW-DF2": {"apart": {"cyclo[C(CC)CHCHCCHCH]*": "C to 4 Ru; C to 2 Ru (×2); C to 1 Ru (×5)", "cyclo[C(CC)CCHCCHCH]*": "C to 4 Ru; C to 2 Ru (×3); C to 1 Ru (×3)", "H*": "H to 3 Ru"}, "along_the_path": {"before": {"eV_against_the_top_on_the_structures_mesh": -0.78, "parting_C4–H5_Å": 1.11, "bonded": "C to 4 Ru; C to 2 Ru; C to 1 Ru (×5); C to 3 Ru"}, "top": {"eV_against_the_top_on_the_structures_mesh": 0.0, "parting_C4–H5_Å": 1.67, "bonded": "C to 4 Ru; C to 2 Ru (×3); C to 1 Ru (×3); H to 1 Ru"}, "after": {"eV_against_the_top_on_the_structures_mesh": -0.64, "parting_C4–H5_Å": 3.38, "bonded": "C to 4 Ru; C to 2 Ru (×3); C to 1 Ru (×3); H to 3 Ru"}}, "at_the_top": {"bonds_to_the_slab_Å": {"C1–Ru(s)": [2.08, 2.08, 2.29, 2.34], "C2–Ru(s)": [2.02, 2.16], "C3–Ru(s)": [2.25], "C4–Ru(s)": [2.13, 2.15], "H5–Ru(s)": [1.68], "C6–Ru(s)": [2.15], "C8–Ru(s)": [2.05, 2.38], "C9–Ru(s)": [2.19]}, "own_bonds_Å": {"C1–C2": 1.39, "C2–C3": 1.44, "C3–C4": 1.49, "C4–C6": 1.46, "C6–C8": 1.46, "C8–C9": 1.46, "C3–C11": 1.46, "C9–C11": 1.42}, "bader_charge_e": -1.42, "bader_charges_e": {"C1": -0.45, "C2": -0.3, "C3": -0.03, "C4": -0.22, "C6": -0.12, "C8": -0.25, "C9": -0.11, "C11": -0.08}, "work_function_eV": {"clean": 5.2, "with_it": 4.65}, "d_band_centre_of_the_bonded_atoms_when_clean_eV": -1.38, "largest_move_of_a_slab_atom_Å": 0.19, "wavenumbers_cm-1": "908i 156 207 232 270 341 355 379 385 421 460 492 510 542 565 614 641 711 726 781 825 893 921 1014 1062 1125 1176 1217 1235 1317 1341 1393 1726 2948 3063 3074", "structure_Å": "C1 0.00 0.00 0.98; C2 -0.10 1.30 1.47; C3 0.75 2.42 1.77; C4 0.20 3.79 1.52; H5 -1.42 4.00 1.86; C6 1.10 4.92 1.73; H7 0.71 5.92 1.97; C8 2.53 4.66 1.63; C9 3.03 3.38 2.13; H10 3.99 3.34 2.65; C11 2.14 2.27 2.18; H12 2.44 1.33 2.65; Ru(s) 1.19 1.53 -0.24; Ru(s) 1.22 -1.19 -0.21; Ru(s) -1.55 1.50 0.07; Ru(s) -1.41 -1.25 0.08; Ru(s) 1.21 4.27 -0.31; Ru(s) -1.40 4.22 0.18; Ru(s) 3.50 5.62 0.10; Ru(s) 3.51 2.83 0.08"}}, "run_times": ["a search for a fragment's poses with the learned potential PET-MAD (68 atoms): 650 s on 16 vCPUs (Intel Xeon).", "a search for a step's saddles with the learned potential PET-MAD (68 atoms): 861 s on 16 vCPUs (Intel Xeon).", "rev-vdW-DF2 search for a saddle and its ends in our DFT code, with the learned potential PET-MAD choosing the steps (68 atoms): 1,510 s on 16 vCPUs (Intel Xeon).", "rev-vdW-DF2 relaxation of a slab in our DFT code (56 atoms): 27 s on 16 vCPUs (AMD EPYC).", "rev-vdW-DF2 single point on a slab in our DFT code, with a search for lower electronic states, 3 runs (56 to 68 atoms): 19 to 989 s each on 16 vCPUs (AMD EPYC, Intel Xeon).", "r²SCAN+rVV10 single point on a slab in our DFT code, with a search for lower electronic states, 2 runs (56 to 68 atoms): 134 to 442 s each on 16 vCPUs (AMD EPYC, Intel Xeon).", "optB88-vdW single point on a slab in our DFT code, with a search for lower electronic states, 2 runs (56 to 68 atoms): 45 s each on 16 vCPUs (AMD EPYC).", "RPBE single point on a slab in our DFT code, with a search for lower electronic states, 2 runs (56 to 68 atoms): 50 to 65 s each on 16 vCPUs (AMD EPYC, Intel Xeon).", "searches for saddles and their ends with a learned potential, and not DFT (68 atoms): 15 s on one shared H100.", "rev-vdW-DF2 force constants of an adsorbate by finite differences in our DFT code, 2 runs (68 atoms): 516 to 1,251 s each on 16 vCPUs (Intel Xeon)."]}